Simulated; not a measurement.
{"formula": "Mg2InSbO6", "space_group": "R3", "property": "surface energy and band edges", "of": {"face": "(0 0 0 1)", "terminations": ["In, with 3 O at 0.88 Å beneath it as cut", "Mg, with 3 O at 0.85 Å and Sb at 1.79 Å beneath it as cut"]}, "method": {"name": "r²SCAN on a slab", "program": "dft"}, "notes": ["The cut breaks 12.6 In–O (2.26 Å) and 12.6 Mg–O (2.19 Å) bonds per nm², for the two new faces together.", "The slab's two sides differ, so its energy and stress are their means, and any pair of numbers is in the order of the terminations.", "The slab is bare and stoichiometric. A learned potential (PET-OMat) chose its cut.", "The values leave out spin–orbit coupling.", "The remaining notes are on the crystal's structure and ground state.", "The gap in r²SCAN is typically 20 to 30% too narrow, by our tests."], "caution": "Some of these results are doubtful; see the notes after them.", "structure": {"cell": {"a": 5.248, "c": 14.098}, "sites": [["Mg", "3a", 0, 0, 0], ["Mg", "3a", 0, 0, 0.4945], ["In", "3a", 0, 0, 0.2109], ["Sb", "3a", 0, 0, 0.7011], ["O", "9b", 0.0105, 0.7154, 0.6064], ["O", "9b", 0.0281, 0.345, 0.7673]], "relaxed_in": "r²SCAN", "starting_structure": "a calculated one, made by putting other elements into a structure from the Materials Project or the Crystallography Open Database and relaxing it with the learned potential PET-OMat", "slab": {"atoms": 50, "thickness_A": 23.5, "surface_cell": {"a": 5.25, "b": 5.25, "gamma": 120.0}}}, "values": {"mean_surface_energy_J_per_m2": null, "ionisation_energy_eV": null, "electron_affinity_eV": null}, "ground_state": {"method": "r²SCAN", "program": "dft", "energy_above_hull_meV_per_atom": 0, "magnetic_order": "none"}, "notes_on_the_results": {"notes": ["As cut, the slab has an electric field inside, from a polar cut or from charge that passes between its sides, and it wasn't relaxed. Another termination of this face needn't have one. Such a field tilts a slab's levels, and makes its energy depend on its thickness. So its figures are unreliable, and none is given as a value."], "on_the_method": {"known_error": "None applies, since it gives no value."}}, "run_times": {"this_property": ["The learned potential PET-OMat, first guess at the structure, which DFT may not use (10 atoms): 11 s on 4 vCPUs (AMD EPYC).", "The learned potential PET-OMat, screening and relaxations of candidate slabs, 6 runs (at most 128 atoms): from 1.8 min (1 face) to 5.5 min (14 faces) on 16 vCPUs, summing to 17 min.", "r²SCAN single point, 21 runs: from 14 s (50 atoms, 16 k-points, cell with vacuum) to 5.2 min (100 atoms, 64 k-points, cell with vacuum) on 16 vCPUs, summing to 27 min.", "r²SCAN single point, 8 runs: from 11 s (10 atoms, 112 k-points) to 65 s (20 atoms, 63 k-points) on 4 vCPUs, summing to 4.6 min.", "r²SCAN relaxation in a fixed cell, 2 runs (9 k-points, cell with vacuum): 34 s (60 atoms, 7 steps) and 41 s (40 atoms, 10 steps) on 16 vCPUs (AMD EPYC).", "r²SCAN single point with band energies (60 atoms, 12 k-points, bands at 29 k-points, cell with vacuum): 58 s on 16 vCPUs (AMD EPYC).", "r²SCAN single point with band energies (10 atoms, 4×4×4 k-mesh, bands at 1 k-point): 21 s on 4 vCPUs (Intel Xeon).", "HSE06 single point with band energies (10 atoms, 4×4×4 k-mesh, bands at 2 k-points): 26 s on 16 vCPUs (AMD EPYC).", "HSE06 single point (40 atoms, 6 k-points, cell with vacuum): 53 s on 16 vCPUs (AMD EPYC).", "Together these used 13 vCPU-hours.", "These runs were for 7 cuts of its faces together."]}}